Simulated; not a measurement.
{"property": "formation energy and charge levels of a defect in a 2D semiconductor or insulator", "host": "monolayer GaS (GaSe type)", "formula": "GaS", "defect": "Sb on a site of Ga beside a vacancy on a site of S", "symbol": "Sb_Ga–v_S", "series": ["Atoms on a site of Ga, beside a vacancy on a site of S, in monolayer GaS, with what is put in changing", "Monolayers with Sb on the site of a cation beside a vacancy on the site of an anion, with the host changing"], "method": "Plane-wave PAW DFT in our DFT code, on a free-standing monolayer that repeats only in its plane, with no symmetry and no vibrations. r²SCAN+rVV10 made 82 rough relaxations in a cell of 48 sites at one k-point, from different sites, remade bonds, random moves and net spins, and from the lowest neutral shapes among 120 relaxations in a learned potential. The search had no starts from the learned potential PET-MAD. In 3,051 other cases its starts gave a neutral form over 0.1 eV (4% of a typical gap) below the other first starts' in 1.0%, and such a form of another defect in 2.4%. That test covered only neutral states. r²SCAN+rVV10 relaxed the lowest few at each charge in the main cell of 144 sites at Γ, and HSE06, which has no dispersion here, relaxed the lowest few of those, and each charge's shape at the next. r²SCAN+rVV10 also tried HSE06's lowest. rev-vdW-DF2 relaxed only r²SCAN+rVV10's lowest, or failing that HSE06's. Each of these three functionals has its own lattice, which is held. Forces were brought under 0.025 eV/Å. The charges from −2 to +2 were tried. The screened hybrid is a single point on HSE06's structure. It is r²SCAN with a share of exact exchange that follows the sheet's calculated screening, from 15% at short range to 100% at long range. Spin–orbit coupling is only in the values that name it, which are single points with any moment along the normal. Each listed charge's lowest state in the main cell was tested by our DFT code's search for lower electronic states. A charged cell is corrected to a lone defect by our own form of the dielectric-slab correction (after Komsa and others, Phys. Rev. X 4, 031044), with r²SCAN+rVV10's static polarisabilities and the far atoms' potentials.", "lab_check_and_known_error": "This kind missed its lab check for levels, sites and ionisation energies, and passed it for the type of doping. The levels were measured by tunnelling in Mo and W dichalcogenides on substrates, while these sheets are free, and are themselves uncertain by 0.1 to 0.35 eV. With spin–orbit shifts added, HSE06's one-electron levels missed 21 measured depths by 0.30 eV on average (14% of the gap, against a mark of 10%), mostly by being shallower, and ordered 87% of clearly different pairs rightly. Its charge transition levels missed 12 by 0.29 eV (15%), the screened hybrid's by 0.27 (14%), and both ordered only 55% rightly. HSE06 had the measured type of doping in 24 of 26 cases, and the site, shape or spin in 10 of 14, some of them measured on thicker crystals, and two hosts' ionisation energies missed by 3% on average. Before doubtful measurements were set aside those were 25 of 29, 10 of 15 and, for three hosts, 6%. No formation energy was checked against a measurement. In r²SCAN+rVV10, and mostly in Mo and W dichalcogenides, a cell about twice as large moved formation energies and levels by 0.02 eV on average (under 1% of the mean energy or gap), though a shallow carrier's can move by 0.2. In that functional VASP repeated 49 formation energies to 0.02 eV on average (0.7% of their mean size), and 99 levels to under 0.01 eV (0.3% of the gap). In 59 cases from across this kind, a search with three times the starts found an HSE06 state that was over 0.1 eV lower (4% of a typical gap) at 10 of 195 charges, by up to 0.85 eV, though at none in a Mo or W dichalcogenide.", "definitions": "A defect counts as named while its guests stay near their sites and no other atom leaves its own by most of a bond. Other defects of the same atoms, such as swaps, weren't searched in full. Charge transition levels are thermodynamic, between the lowest shapes and spins found at each charge, and include the weakly screened energy of charging a sheet in vacuum. Of the band gaps, only the screened hybrid's and G₀W₀'s have that energy too, so a level just beyond another method's edge (a negative depth) can be inside a free sheet's gap. The screened hybrid's depths can be a few tenths of an eV too large, as its gap is mostly wider than G₀W₀'s and lacks spin–orbit coupling. A substrate or a dielectric would narrow the gap, and make donors and acceptors shallower. A carrier spreads over the cell if its mean weight on the outer half of the atoms is over 60% of that on all. A charge that is only such a carrier isn't counted, and a method that doesn't hold a charge has no value for its levels. A defect that is positive at mid-gap acts as a donor, and one that is negative as an acceptor, while a neutral one may still be a deep trap. There two charges are given where a level lies within 0.1 eV, and a neutral defect's spread carrier counts as given up. The screening length is 2π times the in-plane polarisability. One-electron levels are Kohn–Sham eigenvalues above that method's valence band, aligned by the far atoms with no charge correction. They're among the ten bands on either side of the last filled one, less those that spread over the cell. Without spin or spin–orbit coupling each holds two electrons. HSE06's solid reservoirs have r²SCAN+rVV10's cells, which are scaled to its own minimum unless they hold layers, chains or molecules. In a limit that is rich in one of the host's elements, the monolayer sets the other's, and no further compound is considered. A method in which the monolayer is unstable against its elements has no such limits. Heights count from the bent sheet, and nearest atoms are in Å from the defect's middle, with z along the normal. Moments are Hirshfeld's. A small v is a vacancy.", "notes": [], "host_values": {"lattice_constants_Å": {"HSE06": [3.598], "r²SCAN+rVV10": [3.577], "rev-vdW-DF2": [3.61]}, "bonds_in_HSE06_Å": {"Ga–S": [2.33], "Ga–Ga": [2.46]}, "band_gap_eV": {"HSE06": 3.24, "screened hybrid": 4.29, "r²SCAN+rVV10": 2.81, "rev-vdW-DF2": 2.43, "r²SCAN+rVV10 with spin–orbit coupling": 2.8, "G₀W₀ from r²SCAN, on HSE06's structure": 4.25}, "valence_band_from_the_vacuum_eV": {"HSE06": -6.78, "screened hybrid": -7.34, "r²SCAN+rVV10": -6.49, "rev-vdW-DF2": -6.45, "r²SCAN+rVV10 with spin–orbit coupling": -6.49}, "static_screening_length_in_r²SCAN+rVV10_Å": 32.8, "carriers_trapped_by_the_perfect_sheet": {"about": "In the same cells and methods, the sheet with no defect was searched for a pair of holes or of electrons that traps itself, from joined atoms and broken bonds, and in HSE06 for a single carrier, from a few distortions. A positive depth means that they are lower trapped than in the band, and a negative one that the state is metastable. No barrier to trapping was calculated, and none of this was checked against a measurement.", "states": [{"carriers": "two electrons", "structure_in_HSE06": "Of the host's atoms, these have drawn together: Ga–Ga from 4.36 to 2.71 Å. Of the host's atoms, these have drawn apart: Ga–S from 2.33 to 3.26 Å and Ga–S from 2.33 to 3.27 Å.", "transition": "(0/-2)", "below_the_conduction_band_eV": {"HSE06": -0.64, "screened hybrid": -0.13, "r²SCAN+rVV10": -0.77}}, {"carriers": "a hole", "structure_in_HSE06": "No bond is made or broken. The largest moment is 0.12 μB, on Ga.", "transition": "(+1/0)", "above_the_valence_band_eV": {"HSE06": -0.27, "screened hybrid": 0.25}}, {"carriers": "two holes", "structure_in_HSE06": "Of the host's atoms, these have drawn apart: Ga–Ga from 2.46 to 4.32 Å.", "transition": "(+2/0)", "above_the_valence_band_eV": {"HSE06": -0.43, "screened hybrid": 0.01, "r²SCAN+rVV10": -0.83}}]}, "formation_energy_eV_per_formula_unit": {"HSE06": -1.55, "r²SCAN+rVV10": -1.46, "rev-vdW-DF2": -1.28}}, "formation_energy_when_neutral_eV": {"from solid Sb (R-3m), solid Ga (Cmce) and α-S": {"HSE06": 3.82, "r²SCAN+rVV10": 3.81, "rev-vdW-DF2": 3.44}, "on the two limits": "They are lower bounds, since a guest's own compounds with the host's elements may form first, which can raise them by several eV.", "Ga-rich, with Sb from solid Sb (R-3m)": {"HSE06": 2.27, "r²SCAN+rVV10": 2.35, "rev-vdW-DF2": 2.16}, "S-rich, with Sb from solid Sb (R-3m)": {"HSE06": 2.27, "r²SCAN+rVV10": 2.35, "rev-vdW-DF2": 2.16}}, "energy_to_part_it_into_its_two_neutral_defects_eV": {"HSE06": 2.13, "r²SCAN+rVV10": 2.17, "rev-vdW-DF2": 1.78}, "charge_with_the_Fermi_level_at_mid_gap": {"HSE06": "0", "screened hybrid": "0", "r²SCAN+rVV10": "0", "rev-vdW-DF2": "0"}, "charges_stable_within_the_gap": {"HSE06": [2, 1, 0, -1, -2], "screened hybrid": [2, 1, 0, -1, -2]}, "charge_transition_levels": [{"transition": "(+2/+1)", "from_the_vacuum_eV": {"HSE06": -6.53, "screened hybrid": -6.65, "r²SCAN+rVV10": -6.7, "rev-vdW-DF2": -6.69, "r²SCAN+rVV10 with spin–orbit coupling": -6.7}, "above_the_valence_band_eV": {"HSE06": 0.24, "screened hybrid": 0.69, "r²SCAN+rVV10": -0.21, "rev-vdW-DF2": -0.24, "r²SCAN+rVV10 with spin–orbit coupling": -0.21}, "below_the_conduction_band_eV": {"HSE06": 2.99, "screened hybrid": 3.6, "r²SCAN+rVV10": 3.01, "rev-vdW-DF2": 2.67, "r²SCAN+rVV10 with spin–orbit coupling": 3.01}}, {"transition": "(+1/0)", "from_the_vacuum_eV": {"HSE06": -6.04, "screened hybrid": -6.1, "r²SCAN+rVV10": -6.02, "rev-vdW-DF2": -6.1, "r²SCAN+rVV10 with spin–orbit coupling": -6.03}, "above_the_valence_band_eV": {"HSE06": 0.73, "screened hybrid": 1.24, "r²SCAN+rVV10": 0.48, "rev-vdW-DF2": 0.34, "r²SCAN+rVV10 with spin–orbit coupling": 0.47}, "below_the_conduction_band_eV": {"HSE06": 2.51, "screened hybrid": 3.06, "r²SCAN+rVV10": 2.33, "rev-vdW-DF2": 2.08, "r²SCAN+rVV10 with spin–orbit coupling": 2.34}}, {"transition": "(0/-1)", "from_the_vacuum_eV": {"HSE06": -4.76, "screened hybrid": -4.89, "r²SCAN+rVV10": -4.78, "rev-vdW-DF2": -4.87, "r²SCAN+rVV10 with spin–orbit coupling": -4.78}, "above_the_valence_band_eV": {"HSE06": 2.01, "screened hybrid": 2.45, "r²SCAN+rVV10": 1.72, "rev-vdW-DF2": 1.57, "r²SCAN+rVV10 with spin–orbit coupling": 1.72}, "below_the_conduction_band_eV": {"HSE06": 1.22, "screened hybrid": 1.84, "r²SCAN+rVV10": 1.09, "rev-vdW-DF2": 0.86, "r²SCAN+rVV10 with spin–orbit coupling": 1.09}}, {"transition": "(-1/-2)", "from_the_vacuum_eV": {"HSE06": -3.88, "screened hybrid": -3.91, "r²SCAN+rVV10": -3.81, "rev-vdW-DF2": -4.03, "r²SCAN+rVV10 with spin–orbit coupling": -3.8}, "above_the_valence_band_eV": {"HSE06": 2.89, "screened hybrid": 3.43, "r²SCAN+rVV10": 2.69, "rev-vdW-DF2": 2.42, "r²SCAN+rVV10 with spin–orbit coupling": 2.69}, "below_the_conduction_band_eV": {"HSE06": 0.35, "screened hybrid": 0.86, "r²SCAN+rVV10": 0.12, "rev-vdW-DF2": 0.01, "r²SCAN+rVV10 with spin–orbit coupling": 0.11}}], "agreement_of_the_methods": "HSE06, r²SCAN+rVV10 and rev-vdW-DF2 agree on the sign of the formation energy from the elements, and span 0.38 eV, or 10% of the largest. HSE06, screened hybrid, r²SCAN+rVV10 and rev-vdW-DF2 agree on its charge at mid-gap. From the vacuum, the 4 functionals' (+2/+1) levels span 0.17 eV, or 5% of HSE06's gap. From the vacuum, the 4 functionals' (+1/0) levels span 0.08 eV, or 2% of HSE06's gap. From the vacuum, the 4 functionals' (0/-1) levels span 0.13 eV, or 4% of HSE06's gap. From the vacuum, the 4 functionals' (-1/-2) levels span 0.22 eV, or 7% of HSE06's gap.", "states": [{"charge": 2, "method": "HSE06", "net_spin_μB": 0, "structure": "One Sb lies 0.09 Å outwards and 0.37 Å sideways from a site of Ga, with 2 S at 2.45 Å and 1 Ga at 2.69 Å. A site of S is empty, and around it Ga–Ga is 4.20 Å, against 3.60 Å in the perfect sheet. The two sites are 2.33 Å apart.", "Bader_charges_e": ["Sb +0.57"], "one_electron_levels_in_the_gap_eV": {"HSE06": ["1.99 (×2): empty, 50% on Ga, 32% on S, 17% on Sb", "2.99 (×2): empty, 56% on Ga, 36% on S, 8% on Sb", "3.12: empty, 56% on Ga, 42% on S"], "r²SCAN+rVV10 with spin–orbit coupling": ["1.39 (×2): empty", "1.52 (×2): empty", "2.50 (×2): empty", "2.54 (×2): empty", "2.67 (×2): empty"]}, "charge_correction_eV": 3.1, "nearest_atoms": ["Sb 0.00 -0.85 1.25", "S -1.79 -2.22 2.22", "S 1.79 -2.22 2.22", "Ga 0.00 -1.31 -1.41", "Ga 2.10 2.04 1.06", "Ga -2.10 2.04 1.06", "S -1.79 3.93 2.28", "S 1.79 3.93 2.28", "S 3.59 0.86 2.29", "S -3.59 0.86 2.29"]}, {"charge": 1, "method": "HSE06", "net_spin_μB": 1, "structure": "One Sb lies 0.74 Å sideways from a site of Ga, with 2 S at 2.55 and 2.70 Å and 3 Ga at 2.67, 2.99 and 3.10 Å. A site of S is empty, and around it Ga–Ga is 3.94 Å, against 3.60 Å in the perfect sheet. The two sites are 2.34 Å apart.", "largest_moments_μB": ["Sb 0.27", "S 0.15", "Ga 0.14", "Ga 0.07", "Ga 0.06"], "Bader_charges_e": ["Sb +0.32"], "one_electron_levels_in_the_gap_eV": {"HSE06": ["0.75: up, filled, 39% on S, 38% on Ga, 24% on Sb", "1.96: up, empty, 44% on Ga, 36% on S, 19% on Sb", "3.12 (×2): up, empty, 59% on Ga, 37% on S", "1.64: down, empty, 42% on Ga, 35% on S, 23% on Sb", "2.15: down, empty, 45% on Ga, 37% on S, 18% on Sb"], "r²SCAN+rVV10 with spin–orbit coupling": ["0.56: filled", "1.12: empty", "1.47: empty", "1.66: empty", "2.67 (×2): empty", "2.70: empty"]}, "charge_correction_eV": 0.78, "nearest_atoms": ["Sb 0.02 -0.67 1.17", "S 1.71 -2.29 2.21", "S -1.78 -2.37 2.25", "Ga 1.93 1.62 1.02", "Ga -2.00 1.67 1.06", "Ga 0.00 -1.34 -1.42", "S 1.75 3.63 2.19", "S -1.79 3.66 2.21", "Ga 1.73 -4.47 1.21", "Ga -1.81 -4.48 1.24"]}, {"charge": 0, "method": "HSE06", "net_spin_μB": 0, "structure": "One Sb lies 1.01 Å sideways from a site of Ga, with 1 S at 2.58 Å and 3 Ga at 2.66, 2.71 and 2.85 Å. From it, that site's other neighbours are 1 S at 3.15 Å. A site of S is empty, and around it Ga–Ga is 3.91 Å, against 3.60 Å in the perfect sheet. The two sites are 2.34 Å apart. The sheet bends by 0.2 Å across the cell.", "Bader_charges_e": ["Sb +0.11"], "one_electron_levels_in_the_gap_eV": {"HSE06": ["0.07: filled, 64% on S, 35% on Ga", "0.67: filled, 42% on S, 37% on Ga, 21% on Sb", "2.17: empty, 40% on Ga, 36% on S, 23% on Sb"], "r²SCAN+rVV10 with spin–orbit coupling": ["0.05 (×2): filled", "0.64 (×2): filled", "1.63 (×2): empty"]}, "nearest_atoms": ["Sb 0.08 -0.54 1.19", "S 1.62 -2.32 2.23", "Ga -2.00 1.41 1.13", "S -1.95 -2.61 2.43", "Ga 1.91 1.45 0.95", "Ga -0.03 -1.37 -1.33", "S 1.71 3.47 2.16", "S -1.83 3.50 2.20", "Ga 1.62 -4.54 1.27", "Ga -1.93 -4.60 1.37", "Ga -3.68 -1.64 1.35", "Ga 3.56 -1.49 1.20"], "next_states_found": [{"higher_by_eV": {"HSE06": 0.05}, "net_spin_μB": 0, "structure": "One Sb lies 0.99 Å sideways from a site of Ga, with 3 Ga at 2.66 and 2.76 (×2) Å and 2 S at 2.80 Å. A site of S is empty, and around it Ga–Ga is 3.90 Å, against 3.60 Å in the perfect sheet. The two sites are 2.34 Å apart."}, {"higher_by_eV": {"HSE06": 0.43}, "net_spin_μB": 2, "structure": "One Sb lies 0.22 Å outwards and 0.87 Å sideways from a site of Ga, with 3 Ga at 2.69 and 2.90 (×2) Å and 2 S at 2.81 Å. A site of S is empty, and around it Ga–Ga is 3.75 Å, against 3.60 Å in the perfect sheet. The two sites are 2.34 Å apart."}]}, {"charge": -1, "method": "HSE06", "net_spin_μB": 1, "structure": "One Sb lies 0.20 Å outwards and 1.17 Å sideways from a site of Ga, with 3 Ga at 2.67 Å. From it, that site's other neighbours are 2 S at 3.08 Å. A site of S is empty, and around it Ga–Ga is 3.84 Å, against 3.60 Å in the perfect sheet. The two sites are 2.34 Å apart. The sheet bends by 0.2 Å across the cell.", "largest_moments_μB": ["Sb 0.37", "S 0.10", "S 0.10", "Ga 0.08", "Ga 0.08"], "Bader_charges_e": ["Sb -0.02"], "one_electron_levels_in_the_gap_eV": {"HSE06": ["0.13: up, filled, 64% on S, 36% on Ga", "0.18: up, filled, 63% on S, 34% on Ga", "0.64: up, filled, 42% on S, 39% on Ga, 19% on Sb", "1.18: up, filled, 39% on S, 32% on Ga, 29% on Sb", "0.14: down, filled, 64% on S, 36% on Ga", "0.21: down, filled, 64% on S, 33% on Ga", "0.85: down, filled, 43% on S, 38% on Ga, 19% on Sb", "2.11: down, empty, 36% on Ga, 34% on S, 30% on Sb"], "r²SCAN+rVV10 with spin–orbit coupling": ["0.13 (×2): filled", "0.18 (×2): filled", "0.64: filled", "0.80: filled", "1.16: filled", "1.74: empty"]}, "charge_correction_eV": 0.77, "nearest_atoms": ["Sb 0.00 0.09 1.45", "Ga 0.00 -0.83 -1.06", "Ga -1.92 1.91 1.08", "Ga 1.92 1.91 1.08", "S 1.90 -2.11 2.45", "S -1.91 -2.11 2.46", "S 1.78 3.99 2.20", "S -1.77 3.99 2.20", "Ga 1.81 -4.11 1.41", "Ga -1.81 -4.11 1.41", "Ga 3.62 -1.12 1.34", "Ga -3.62 -1.12 1.35"]}, {"charge": -2, "method": "HSE06", "net_spin_μB": 0, "structure": "One Sb lies 0.64 Å inwards and 0.83 Å sideways from a site of S, with 3 Ga at 2.63 (×2) and 2.71 Å. A site of Ga is empty, and around it Ga–S is 4.24 Å, against 4.09 Å in the perfect sheet and S–S is 4.08 Å, against 3.60 Å in the perfect sheet. The two sites are 2.33 Å apart. The sheet bends by 0.3 Å across the cell.", "Bader_charges_e": ["Sb -0.05"], "one_electron_levels_in_the_gap_eV": {"HSE06": ["0.07: filled, 63% on S, 36% on Ga", "0.31: filled, 63% on S, 36% on Ga", "0.37: filled, 62% on S, 33% on Ga, 5% on Sb", "0.89: filled, 42% on S, 37% on Ga, 20% on Sb", "1.41: filled, 37% on S, 34% on Ga, 29% on Sb"], "r²SCAN+rVV10 with spin–orbit coupling": ["0.07 (×2): filled", "0.32 (×2): filled", "0.37 (×2): filled", "0.90 (×2): filled", "1.39 (×2): filled"]}, "charge_correction_eV": 3.11, "nearest_atoms": ["Sb 0.00 0.62 1.77", "Ga 0.00 -0.28 -0.78", "Ga -1.83 2.40 1.12", "Ga 1.83 2.40 1.12", "S 2.04 -1.76 2.62", "S -2.04 -1.76 2.62", "S -1.78 4.50 2.22", "S 1.78 4.50 2.22", "Ga 1.84 -3.68 1.51", "Ga -1.85 -3.68 1.51", "Ga 3.61 -0.67 1.43", "Ga -3.61 -0.67 1.43"]}], "lowest_neutral_shapes_of_the_search": [{"method": "r²SCAN+rVV10, roughly, in the small cell", "above_the_lowest_eV": 0.0, "net_spin_μB": 0, "structure": "One Sb lies 0.98 Å sideways from a site of Ga, with 1 S at 2.65 Å and 3 Ga at 2.65, 2.71 and 2.78 Å. From it, that site's other neighbours are 1 S at 3.03 Å. A site of S is empty, and around it Ga–Ga is 3.84 Å, against 3.58 Å in the perfect sheet. The two sites are 2.32 Å apart."}, {"method": "r²SCAN+rVV10, roughly, in the small cell", "above_the_lowest_eV": 0.44, "net_spin_μB": 0, "structure": "One Sb lies 0.40 Å outwards and 0.31 Å sideways from a site of Ga, with 2 S at 2.51 Å and 1 Ga at 2.78 Å. A site of S is empty, and around it Ga–Ga is 2.73 Å, against 3.58 Å in the perfect sheet. The two sites are 2.33 Å apart. Of the host's atoms, these have drawn together: Ga–Ga from 3.58 to 2.73 Å."}, {"method": "r²SCAN+rVV10, roughly, in the small cell", "above_the_lowest_eV": 1.36, "net_spin_μB": 0, "structure": "One Sb lies 0.54 Å inwards and 0.89 Å sideways from a site of Ga, with 2 S at 2.46 Å and 3 Ga at 2.65 and 3.08 (×2) Å. A site of S is empty, and around it Ga–Ga is 2.62 Å, against 3.58 Å in the perfect sheet. The two sites are 2.33 Å apart. Of the host's atoms, these have drawn together: Ga–Ga from 3.58 to 2.62 Å."}], "run_times": ["r²SCAN+rVV10 single point in our DFT code (48 atoms): 14 s on 4 vCPUs (AMD EPYC).", "r²SCAN+rVV10 rough relaxations of the search, up to eight in turn, in our DFT code, 16 runs (47 atoms): 50 to 817 s each on 4 vCPUs (AMD EPYC 9755).", "relaxations with a learned potential, and not DFT (47 atoms): 6 s on one shared H100.", "r²SCAN+rVV10 single point in our DFT code, 7 runs (143 to 144 atoms): 38 to 274 s each on 16 vCPUs (AMD EPYC, AMD EPYC 9755, Intel Xeon 6975P-C).", "r²SCAN+rVV10 relaxation in our DFT code, 8 runs (143 atoms): 86 to 284 s each on 16 vCPUs (AMD EPYC 9755, Intel Xeon 6975P-C).", "HSE06 single point in our DFT code (144 atoms): 14 s on one H200.", "HSE06 relaxation in our DFT code, 14 runs (143 atoms): 14 to 58 s each on one H100.", "HSE06 search for a lower electronic state in our DFT code, 6 runs (143 atoms): 32 to 45 s each on one H100.", "r²SCAN+rVV10 search for a lower electronic state in our DFT code, 5 runs (143 atoms): 243 to 561 s each on 16 vCPUs (AMD EPYC 9755, Intel Xeon 6975P-C).", "screened hybrid single point in our DFT code (144 atoms): 35 s on one H200.", "screened hybrid single point with a search for a lower electronic state in our DFT code, 5 runs (143 atoms): 45 to 114 s each on one H100.", "rev-vdW-DF2 single point in our DFT code (144 atoms): 43 s on 16 vCPUs (AMD EPYC).", "rev-vdW-DF2 relaxation with a search for a lower electronic state in our DFT code, 5 runs (143 atoms): 80 to 548 s each on 16 vCPUs (AMD EPYC 9755, Intel Xeon 6975P-C).", "r²SCAN+rVV10 spin–orbit single point in our DFT code (144 atoms): 12 s on one H200.", "r²SCAN+rVV10 spin–orbit single point with a search for a lower electronic state in our DFT code, 5 runs (143 atoms): 14 to 36 s each on one H100."]}